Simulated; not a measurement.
{"formula": "CsPbHoCl6", "space_group": "P312", "property": "orbital make-up of the electronic states", "method": {"name": "r²SCAN+rVV10, with Löwdin's projections of the states", "program": "our DFT code", "known_error": "In our tests on 61 crystals, our DFT code and VASP agreed within 0.05 eV on a centre and 1 point on a share nine times in ten, but another choice of orbitals often changes a share by 10 to 60% of itself, and typically moves a centre by 0.1 eV, or by 0.3 for an early metal's d and 0.7 for a metal's p."}, "notes": ["Our DFT code projects the states on free atoms' orbitals, made orthogonal by Löwdin's method, and our own script averages over energy, so counts and shares are approximate.", "A shell's centre is the mean energy of the middle 80% of its filled states, over all its element's atoms, and its marks are the means around their 10% and 90% points. Its count includes its share of the bonds, so a formally empty shell has one too.", "Energies are from the valence-band top, and states are counted down to −17 eV. A shell may have gaps between its marks, so its centre is a mean and needn't be a level. Weight in a distant band can pull a mark far out, and the centre too.", "The shares of the highest filled and the lowest empty state are means over any states that are degenerate with them. Those within 0.3 eV can differ, since a flatter band nearby can outweigh that state.", "The rest of the states lies in shells that aren't named, such as most elements' outer s, or in no orbital, as between the atoms. Most metals' empty p shells aren't projected on, so their neighbours' counts and shares take in part of that weight.", "The empty d shell of Cs isn't projected on, so the other atoms' shares take in part of that weight.", "The d shell of Ho is wide enough to take in part of the neighbours' states, so its weight in the filled states can be too high.", "These states are calculated without spin–orbit coupling, which would split Cs 5p and Pb 6p.", "The remaining notes are on the crystal's structure and ground state.", "Ho is calculated as trivalent, with its 4f electrons held in the core, so their moment and levels are left out. Its PAW file is pslibrary's, regenerated with an added f projector that was set by agreement with VASP.", "The gap in r²SCAN+rVV10 is usually too narrow, but the 4f levels that are left out, above all Pr's and Tb's, can really lie inside a wide gap, and make the real one narrower still.", "With spin–orbit coupling a gap in r²SCAN+rVV10 is usually too narrow, so it needn't be nearer the real one than the gap without.", "The ground state's values with spin–orbit coupling are our DFT code's without it, plus the changes that VASP finds in r²SCAN, since our DFT code can't add it with our PAW files that hold 4f electrons in the core."], "caution": "The crystal's structure or ground state is in some doubt; see the notes after the results.", "values": {"filled_shells": {"Cs 5p": {"electrons_per_atom": 6.0, "centre_eV": -6.17, "lower_mark_eV": -6.3, "upper_mark_eV": -5.9}, "Pb 6s": {"electrons_per_atom": 2.0, "centre_eV": -5.52, "lower_mark_eV": -7.2, "upper_mark_eV": -0.1}, "Pb 6p": {"electrons_per_atom": 1.2, "centre_eV": null, "lower_mark_eV": null, "upper_mark_eV": -1.7}, "Ho 5d": {"electrons_per_atom": 1.7, "centre_eV": null, "lower_mark_eV": null, "upper_mark_eV": -1.4}, "Cl 3p": {"electrons_per_atom": 5.5, "centre_eV": -1.61, "lower_mark_eV": -2.7, "upper_mark_eV": -0.8}}, "shares_within_0.3_eV_of_the_valence_band_top_percent": {"Cl 3p": 77, "Pb 6s": 20, "Ho 5d": 2, "the rest": 1}, "shares_within_0.3_eV_of_the_conduction_band_bottom_percent": {"Pb 6p": 65, "Ho 5d": 12, "Cl 3p": 10, "the rest": 13}, "shares_of_the_highest_filled_state_percent": {"Cl 3p": 78, "Pb 6s": 20, "Ho 5d": 2, "the rest": 1}, "shares_of_the_lowest_empty_state_percent": {"Pb 6p": 66, "Cl 3p": 13, "the rest": 21}}, "structure": {"cell": {"a": 7.29, "c": 7.123}, "sites": [["Cs", "1a", 0, 0, 0], ["Pb", "1d", "1/3", "2/3", 0.5], ["Ho", "1f", "2/3", "1/3", 0.5], ["Cl", "6l", 0.3922, 0.0263, 0.7161]], "relaxed_in": "r²SCAN+rVV10", "starting_structure": "a calculated one from the Alexandria database"}, "ground_state": {"method": "r²SCAN+rVV10", "program": "our DFT code", "energy_above_hull_meV_per_atom": 59, "magnetic_order_without_4f_moments": "none"}, "notes_on_the_results": {"notes": ["Part of Pb 6p lies far down, among the s bands, which pull its lower mark down to −13.8 eV, and can pull its centre too, which comes out at −4.13 eV, so neither is given as a value.", "Part of Ho 5d lies far down, among the s bands, which pull its lower mark down to −13.8 eV, and can pull its centre too, which comes out at −3.82 eV, so neither is given as a value.", "The highest energy at which Cs 5p holds most of the states is −6.04 eV, and the next band begins 3.20 eV above that.", "The remaining notes are on the crystal's structure and ground state.", "The ground state's band edges weren't searched for again with spin–orbit coupling, so its gap with that may be too wide."]}, "run_times": {"this_property": ["Our DFT code, r²SCAN+rVV10 single point with density of states (9 atoms, 4×4×4 k-mesh, 648-point k-mesh for the density of states): 31 s on 16 vCPUs (Intel Xeon)."]}}